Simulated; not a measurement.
{"material": "amorphous SiO₂/largely crystalline HfO₂ with an oxide layer of 75% P and 25% Dy", "family": "dipole layers between amorphous silica and largely crystalline hafnia", "design": {"dopant": "Dy", "codopant": "P", "share": 75}, "added_cations_1e14_per_cm2": {"Dy": 1.81, "P": 5.44}, "method": "Learned potentials made this structure. NEP89 quenched the two films, and PET-MAD relaxed them, and then, with every mass set to 25 u, melted the middle of the stack at 5000 K, held it at 3200 K for 4.5 ps, cooled it to 1400 K in 9 ps and then to 100 K, and relaxed it. r²SCAN in our DFT code at 500 eV (PAW, Γ point, dipole correction) then relaxed it for up to 12 steps, towards 0.12 eV/Å. Atoms tagged 0 stayed where the potentials put them, and those tagged 2 moved as one body. The undoped stacks' and crystalline oxides' values were calculated beforehand in our DFT code, with the same PAW files. A threshold shift is the vacuum step of a blank, which is the same stack with a layer of HfO₂, less this stack's. The learned potential is poor for open 4f shells, so it melted Y in place of Dy, and only the DFT relaxation tells the two apart. There Dy is trivalent, with its 4f electrons held in the core, so their levels are left out of the gap. In trials with P alone, no chain of bonds joined the silica to the hafnia in 3 of 16 cells. The shift of such a cell is that of two separate faces with the oxide between them, and not of a bonded gate stack.", "check_against_measurements": "This method missed its check: for six elements, differences between mean shifts were 0.32 V off, where 0.25 was allowed and predicting no change gives 0.44. That supports a large change's direction, and not its size. The other quantities are unchecked. Measured with Dy alone, in other stacks: about −0.25 V from a 1 nm cap, of which an unknown share reached the interface (Van Elshocht et al., Journal of Vacuum Science and Technology B 27, 209, 2009). No measured shift was compared for P.", "limits": "There is no silicon channel, gate metal or fixed charge, and the layer was put at the interface by hand. The potentials have no explicit long-range electrostatics. PET-MAD's energies favour large dipoles more than r²SCAN's do, so it probably exaggerates differences between layers. The slab's free faces can set its gap. The melt's height is fixed by an assumed volume for each oxide, which the added thickness mostly repeats.", "note": "This is one small glass. Its step scatters from glass to glass by 0.6 to 1.2 V, depending on the layer, so only the mean of many is a prediction. A state's shares are as our DFT code divides it among the atoms, and another division would give other shares.", "caution": "Some of these results are doubtful; see the notes after them.", "zero_of_the_shifts": "The blank only adds HfO₂ to HfO₂, which should shift nothing, yet its vacuum step lies 0.26 ± 0.05 V from that of the stack with no layer, for an unknown cause. So the zero of these shifts is unsure by about that much, and those from the blank were mostly more negative than the measured ones.", "threshold_shift_of_all_cells_V": {"mean": -0.463, "standard_error": 0.103, "cells": 126, "mean_from_the_stack_with_no_layer": -0.189}, "r2SCAN": {"vacuum_step_hafnia_less_silica_eV": -1.774, "slab_gap_eV": 3.954, "highest_filled_state_shares": {"O": 0.92, "Si": 0.08, "Hf": 0.0, "P": 0.0, "Dy": 0.0}, "lowest_empty_state_shares": {"O": 0.4, "Si": 0.0, "Hf": 0.6, "P": 0.0, "Dy": 0.0}, "threshold_shift_V": 0.508, "largest_force_left_eV_per_angstrom": 0.11, "dopants": {"Dy": {"effective_coordination_number": 5.05, "oxygen_bond_angstrom": 2.227, "share_of_its_oxygens_on_Si": 0.27, "share_of_its_oxygens_on_Hf": 0.27}, "P": {"effective_coordination_number": 3.92, "oxygen_bond_angstrom": 1.536, "share_of_its_oxygens_on_Si": 0.09, "share_of_its_oxygens_on_Hf": 0.65}}, "Si_O_Si_bridges": 45, "oxygens_on_one_Si": 5, "O_O_bonds": 0}, "structure_from_the_learned_potentials": {"cell_angstrom": [10.5, 10.5, 30.0], "elements": "O O Si O O O O O O Si Si O Si Si Si O O O Si O O O Si O O O Si Si O O Si O O O Si O Si O O Si O O O O O Si O Si O Si Si O O Si Si Si O O O O O Si O O O O Si Si O O O O Hf O O Hf Hf O O Hf O O O Hf O O O O O O O O O Hf O O O Hf Hf O O Hf O Hf O O Hf O Hf O Hf O O O Hf O Hf Hf O O O O O Hf Hf O Hf Hf Hf Hf O O O O O O Hf O O O O Hf O O O O O P Dy O P P O O O O O O P O O O P O O P O O Dy O", "tags": "01111011100000101111101111100001011011100010001001100011011011101101010121122121111122211211222211222111122221212111122222112112111111221122222211111111111111111111111111", "positions_angstrom": [[4.499, 5.243, 8.087], [1.956, 2.708, 9.814], [5.107, 3.724, 12.523], [8.503, 9.055, 12.322], [1.64, 9.625, 12.296], [5.368, 9.921, 7.917], [5.92, 5.121, 12.698], [9.944, 0.031, 10.674], [2.078, 8.105, 14.369], [0.792, 3.009, 8.737], [7.914, 2.068, 6.463], [8.447, 5.785, 8.596], [2.76, 0.124, 5.723], [0.438, 2.083, 5.952], [9.275, 4.948, 9.799], [2.792, 8.955, 5.309], [1.314, 4.37, 11.789], [0.001, 9.364, 8.2], [9.182, 0.045, 12.146], [8.173, 4.686, 10.97], [3.822, 8.269, 12.162], [0.823, 3.657, 5.568], [4.544, 8.649, 10.75], [6.082, 1.073, 9.961], [8.248, 8.79, 9.74], [7.899, 0.991, 11.981], [2.181, 3.062, 11.391], [3.788, 9.513, 8.11], [1.086, 4.467, 8.018], [6.609, 2.054, 5.458], [2.963, 7.455, 6.14], [4.818, 7.345, 9.838], [4.731, 3.863, 5.833], [6.23, 2.822, 11.874], [4.367, 5.823, 9.571], [4.02, 1.155, 5.304], [1.438, 5.784, 11.006], [1.526, 6.999, 12.064], [6.039, 9.208, 11.12], [8.201, 5.135, 7.139], [9.337, 1.757, 5.71], [6.716, 5.608, 6.57], [2.488, 0.564, 14.341], [8.079, 3.522, 7.167], [2.84, 0.066, 7.342], [6.01, 0.874, 8.332], [5.602, 5.016, 10.268], [5.057, 2.26, 5.99], [9.622, 5.495, 6.369], [1.434, 0.516, 13.134], [6.325, 1.218, 11.606], [3.342, 8.028, 7.617], [1.396, 0.926, 5.262], [5.08, 5.308, 6.558], [2.301, 8.239, 12.726], [6.774, 5.425, 11.321], [7.493, 1.018, 7.653], [1.686, 1.797, 12.198], [2.412, 3.82, 14.716], [1.676, 6.366, 6.157], [2.831, 5.707, 10.135], [7.498, 8.491, 11.168], [9.874, 3.439, 9.479], [4.261, 6.503, 5.759], [3.647, 9.588, 9.766], [0.018, 5.938, 10.222], [0.707, 5.04, 6.506], [9.631, 9.566, 9.419], [0.707, 1.94, 7.534], [3.712, 3.474, 11.766], [5.08, 1.998, 7.603], [5.331, 0.673, 12.769], [9.013, 4.597, 23.199], [4.564, 0.34, 16.897], [0.196, 4.998, 15.295], [3.762, 2.01, 24.304], [7.262, 2.011, 24.306], [2.404, 1.483, 17.032], [5.511, 5.959, 24.679], [0.255, 1.004, 20.534], [1.888, 7.324, 20.759], [7.234, 8.824, 20.002], [5.137, 7.45, 20.926], [7.182, 0.42, 20.528], [0.258, 8.733, 22.923], [9.014, 3.154, 24.728], [3.761, 8.732, 22.92], [5.344, 10.204, 21.127], [1.485, 4.073, 17.049], [3.766, 6.011, 22.72], [0.252, 7.388, 18.734], [0.549, 2.124, 18.875], [7.256, 8.731, 22.921], [9.006, 9.845, 23.206], [7.26, 6.012, 22.72], [9.007, 0.711, 24.678], [2.19, 2.122, 20.76], [9.126, 8.7, 19.379], [5.509, 9.849, 23.209], [7.266, 3.482, 22.912], [2.011, 3.152, 24.722], [0.178, 6.037, 20.632], [5.838, 4.899, 21.012], [4.112, 6.269, 17.199], [9.157, 7.361, 20.829], [0.262, 6.013, 22.719], [5.514, 4.599, 23.197], [5.51, 0.714, 24.685], [0.258, 7.256, 24.309], [0.367, 4.838, 19.019], [3.76, 7.257, 24.309], [3.513, 5.06, 18.838], [9.006, 8.4, 24.733], [5.89, 2.159, 20.676], [0.201, 5.798, 17.286], [4.201, 4.125, 16.547], [6.962, 6.911, 20.88], [0.26, 2.009, 24.303], [2.009, 5.957, 24.675], [3.764, 3.481, 22.91], [2.01, 0.71, 24.676], [0.258, 0.762, 22.719], [3.953, 2.211, 18.746], [7.379, 3.585, 20.226], [7.256, 7.256, 24.31], [0.202, 10.028, 18.934], [2.034, 3.507, 19.244], [2.009, 9.844, 23.204], [4.07, 1.201, 20.683], [1.952, 8.788, 19.343], [6.155, 6.436, 17.062], [8.96, 4.731, 21.083], [2.002, 4.761, 21.002], [1.791, 9.999, 21.007], [3.767, 0.762, 22.721], [2.009, 8.4, 24.731], [3.637, 6.252, 20.519], [6.914, 0.676, 18.525], [7.257, 0.762, 22.722], [0.262, 3.482, 22.908], [5.507, 8.403, 24.738], [2.013, 4.596, 23.197], [9.01, 5.959, 24.677], [5.512, 3.156, 24.724], [8.633, 2.001, 20.534], [8.671, 5.686, 16.983], [8.779, 1.344, 17.106], [3.588, 0.984, 17.822], [4.644, 1.021, 14.785], [0.419, 2.452, 15.368], [2.358, 8.149, 15.901], [7.34, 1.749, 17.451], [1.544, 9.197, 16.648], [7.323, 3.116, 18.254], [9.155, 10.104, 20.998], [7.221, 6.956, 11.424], [4.711, 3.382, 14.158], [8.124, 7.938, 17.703], [3.869, 4.362, 15.1], [3.497, 7.543, 18.757], [3.853, 8.142, 16.159], [6.492, 1.813, 16.199], [7.564, 6.508, 17.67], [7.411, 5.93, 19.111], [10.257, 0.442, 13.301], [1.056, 3.776, 15.575], [3.277, 10.46, 18.991], [4.012, 5.828, 14.857], [0.338, 0.862, 16.975], [1.94, 6.741, 16.519]]}, "structure_after_r2SCAN": {"cell_angstrom": [10.5, 10.5, 30.0], "elements": "O O Si O O O O O O Si Si O Si Si Si O O O Si O O O Si O O O Si Si O O Si O O O Si O Si O O Si O O O O O Si O Si O Si Si O O Si Si Si O O O O O Si O O O O Si Si O O O O Hf O O Hf Hf O O Hf O O O Hf O O O O O O O O O Hf O O O Hf Hf O O Hf O Hf O O Hf O Hf O Hf O O O Hf O Hf Hf O O O O O Hf Hf O Hf Hf Hf Hf O O O O O O Hf O O O O Hf O O O O O P Dy O P P O O O O O O P O O O P O O P O O Dy O", "tags": "01111011100000101111101111100001011011100010001001100011011011101101010121122121111122211211222211222111122221212111122222112112111111221122222211111111111111111111111111", "positions_angstrom": [[4.499, 5.243, 8.087], [1.976, 2.665, 9.76], [5.087, 3.618, 12.466], [8.495, 8.961, 12.252], [1.658, 9.593, 12.059], [5.368, 9.921, 7.917], [5.897, 5.002, 12.712], [9.929, -0.132, 10.535], [1.848, 8.091, 14.185], [0.792, 3.009, 8.737], [7.914, 2.068, 6.463], [8.447, 5.785, 8.596], [2.76, 0.124, 5.723], [0.438, 2.083, 5.952], [9.254, 4.919, 9.787], [2.792, 8.955, 5.309], [1.327, 4.326, 11.73], [-0.01, 9.152, 8.083], [9.184, -0.076, 12.008], [8.161, 4.642, 10.962], [3.836, 8.24, 12.148], [0.823, 3.657, 5.568], [4.558, 8.619, 10.726], [6.073, 1.064, 9.933], [8.274, 8.565, 9.685], [7.936, 0.911, 11.857], [2.185, 3.014, 11.329], [3.788, 9.513, 8.11], [1.086, 4.467, 8.018], [6.609, 2.054, 5.458], [2.963, 7.455, 6.14], [4.809, 7.303, 9.834], [4.731, 3.863, 5.833], [6.254, 2.731, 11.887], [4.368, 5.784, 9.572], [4.02, 1.155, 5.304], [1.432, 5.73, 10.93], [1.521, 6.969, 11.937], [6.074, 9.149, 11.019], [8.201, 5.135, 7.139], [9.337, 1.757, 5.71], [6.716, 5.608, 6.57], [2.435, 0.399, 14.187], [8.079, 3.522, 7.167], [2.84, 0.066, 7.342], [6.01, 0.874, 8.332], [5.59, 4.964, 10.277], [5.057, 2.26, 5.99], [9.622, 5.495, 6.369], [1.406, 0.424, 12.972], [6.357, 1.145, 11.549], [3.342, 8.028, 7.617], [1.396, 0.926, 5.262], [5.08, 5.308, 6.558], [2.27, 8.217, 12.58], [6.755, 5.348, 11.347], [7.493, 1.018, 7.653], [1.641, 1.765, 12.129], [2.183, 3.567, 14.441], [1.676, 6.366, 6.157], [2.826, 5.645, 10.082], [7.495, 8.375, 11.111], [9.873, 3.418, 9.476], [4.261, 6.503, 5.759], [3.65, 9.566, 9.763], [-0.003, 5.904, 10.19], [0.707, 5.04, 6.506], [9.637, 9.352, 9.314], [0.707, 1.94, 7.534], [3.73, 3.391, 11.638], [5.08, 1.998, 7.603], [5.344, 0.527, 12.637], [8.588, 4.287, 22.853], [4.264, 0.134, 16.686], [-0.061, 4.77, 14.927], [3.336, 1.7, 23.959], [6.836, 1.701, 23.961], [2.084, 1.323, 16.764], [5.085, 5.649, 24.334], [-0.181, 0.738, 20.197], [1.444, 7.056, 20.402], [6.821, 8.528, 19.646], [4.747, 7.146, 20.627], [6.778, 0.114, 20.19], [-0.168, 8.423, 22.577], [8.589, 2.845, 24.383], [3.336, 8.423, 22.574], [4.926, 9.908, 20.777], [1.167, 3.859, 16.726], [3.34, 5.701, 22.375], [-0.15, 7.142, 18.348], [0.159, 1.872, 18.541], [6.83, 8.422, 22.576], [8.581, 9.535, 22.86], [6.834, 5.703, 22.375], [8.582, 0.401, 24.333], [1.775, 1.853, 20.446], [8.714, 8.431, 19.014], [5.084, 9.539, 22.863], [6.841, 3.172, 22.567], [1.585, 2.842, 24.376], [-0.236, 5.761, 20.284], [5.447, 4.59, 20.671], [3.781, 6.024, 16.938], [8.757, 7.089, 20.464], [-0.164, 5.703, 22.374], [5.089, 4.289, 22.852], [5.085, 0.404, 24.34], [-0.167, 6.946, 23.963], [-0.021, 4.583, 18.661], [3.335, 6.947, 23.963], [3.109, 4.818, 18.55], [8.58, 8.091, 24.388], [5.512, 1.842, 20.331], [-0.145, 5.557, 16.932], [3.877, 3.89, 16.337], [6.57, 6.619, 20.535], [-0.166, 1.7, 23.957], [1.584, 5.647, 24.33], [3.338, 3.171, 22.565], [1.584, 0.4, 24.33], [-0.168, 0.452, 22.374], [3.61, 1.983, 18.493], [6.98, 3.292, 19.929], [6.831, 6.947, 23.964], [-0.233, 9.79, 18.595], [1.65, 3.237, 18.926], [1.584, 9.534, 22.858], [3.655, 0.914, 20.376], [1.542, 8.539, 18.981], [5.807, 6.13, 16.701], [8.545, 4.459, 20.744], [1.574, 4.484, 20.675], [1.374, 9.715, 20.663], [3.342, 0.452, 22.376], [1.584, 8.09, 24.386], [3.205, 6.01, 20.212], [6.736, 0.391, 18.167], [6.832, 0.453, 22.377], [-0.164, 3.172, 22.563], [5.081, 8.094, 24.392], [1.588, 4.286, 22.852], [8.585, 5.649, 24.332], [5.087, 2.847, 24.378], [8.258, 1.711, 20.24], [8.328, 5.413, 16.64], [8.512, 1.215, 16.698], [3.243, 0.778, 17.549], [4.561, 0.833, 14.599], [0.175, 2.218, 15.035], [2.113, 7.973, 15.701], [7.09, 1.528, 17.14], [1.32, 8.995, 16.518], [7.0, 2.865, 17.954], [8.734, 9.802, 20.663], [7.157, 6.882, 11.493], [4.546, 3.191, 14.023], [7.734, 7.665, 17.335], [3.6, 4.132, 14.884], [3.118, 7.305, 18.472], [3.601, 7.916, 15.949], [6.206, 1.596, 15.913], [7.207, 6.227, 17.316], [7.033, 5.661, 18.759], [10.253, 0.291, 13.169], [0.787, 3.551, 15.241], [2.861, 10.24, 18.684], [3.715, 5.598, 14.629], [0.039, 0.633, 16.656], [1.617, 6.556, 16.21]]}, "notes_on_the_results": {"known_limit": "Where our DFT code holds a lanthanide's 4f shell in the core, it uses pslibrary's PAW files with an added f projector. That projector was set by agreement with VASP, so a repeat in VASP isn't wholly independent. "}, "run_times": ["melt and quench of 2 cells with the learned potential PET-MAD, 64 runs (170 atoms): 3,767 to 6,128 s each on 4 vCPUs (AMD EPYC).", "r²SCAN relaxation in our DFT code, 128 runs (170 atoms): 126 to 942 s each on 16 vCPUs (AMD EPYC, Intel Xeon).", "HSE06 single point in our DFT code, 4 runs (170 atoms): 458 to 932 s each on 16 vCPUs (AMD EPYC, Intel Xeon)."]}